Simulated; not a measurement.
{"formula": "Ba2YHO3", "space_group": "P4/nmm", "property": "point defect", "of": {"defect": "H vacancy"}, "method": {"name": "DD-RSH-CAM supercell at one k-point, with the atoms held where r²SCAN left them after a search in PBEsol, and corrected for its size", "program": "VASP 6.6.1, with our DFT code for the band gap and the permittivities, and pydefect 0.10.1 for the correction", "known_error": "Seven anion vacancies' levels were 0.2 eV from measured ones on average."}, "notes": ["In our tests on nine oxides of Zn, Cd or main-group metals, DD-RSH-CAM's gap was always wider than the measured one, by 0.7 eV on average. So this gap may be too wide, and levels may lie nearer one edge or both than is given.", "The remaining notes are on the crystal's structure and ground state.", "The gap in r²SCAN is typically 20 to 30% too narrow, by our tests."], "structure": {"origin_choice": 2, "cell": {"a": 4.371, "c": 13.874}, "sites": [["Ba", "2c", 0.25, 0.25, 0.1004], ["Ba", "2c", 0.25, 0.25, 0.375], ["Y", "2c", 0.25, 0.25, 0.7638], ["O", "2c", 0.25, 0.25, 0.9204], ["O", "4f", 0.75, 0.25, 0.2599], ["H", "2c", 0.25, 0.25, 0.5781]], "relaxed_in": "r²SCAN", "starting_structure": "a guess, made by putting other elements into another crystal's structure, and relaxing or resizing it with learned potentials"}, "values": {"host_band_gap_eV": 5.81, "stable_charges": [1, 0, -1], "transition_levels": [{"charges": "+1/0", "above_valence_band_eV": 3.91, "below_conduction_band_eV": 1.9}, {"charges": "0/-1", "above_valence_band_eV": 4.66, "below_conduction_band_eV": 1.15}]}, "ground_state": {"method": "r²SCAN", "program": "our DFT code", "energy_above_hull_meV_per_atom": 0, "magnetic_order": "none"}, "notes_on_the_results": {"notes": ["Charges from +1 to −1 were calculated, in a supercell of 70 atoms whose images lie 9.8 Å apart. There, at one mean-value k-point, away from Γ, VASP relaxed six defect structures with PBEsol, and then, with r²SCAN, the best at each charge that the defect held. A relaxation stops, often at its first step in the second functional, once it is predicted to gain under 4 meV more in the first or 8 meV in the second, and that gain is counted. One that runs out of steps may have up to 50 meV left. The size correction (after Kumagai and Oba) uses a static permittivity taken as 13 to over 200 by axis. In our DFT code's perturbation theory with r²SCAN a polar vibration is too near zero in frequency to fix the permittivity, and that vibration is taken as real and very soft.", "VASP then ran DD-RSH-CAM on three of the defect's structures and on the perfect cell, with the atoms held. Those are the states that were stable in r²SCAN or might become so, and the hybrid hasn't tested any other charge. The valence-band top is the perfect cell's highest level, moved by r²SCAN's step from its k-point to the true top, and the gap of 5.8 eV is DD-RSH-CAM's by our DFT code. DD-RSH-CAM's share of exact exchange falls from 100% at short range to 26% at long range, which is the inverse of the crystal's electronic permittivity, and is half way between at 0.4 Å.", "As the Fermi level rises through the gap, the defect's charge goes from +1 to 0, then −1. (+1/0) lies 3.91 eV above the valence-band top and 1.90 eV below the conduction-band bottom. (0/−1) lies 4.66 eV above the valence-band top and 1.15 eV below the conduction-band bottom.", "Counting from the valence-band top, the study from r²SCAN's energies, in HSE06's gap of 4.6 eV, has (+1/0) at 3.20 eV; (0/−1) at 3.98 eV. That puts (+1/0) 1.38 eV and (0/−1) 0.61 eV below HSE06's conduction-band bottom.", "At a charge of +1, its nearest Y (at first 2.58 Å away) moves by under 0.05 Å on average, its nearest Ba (at first 2.82 Å away) moves about 0.1 Å outwards, and its 4 nearest O (at first 3.13 Å away) move about 0.2 Å inwards. At a charge of 0, with one unpaired electron and 77% of the atoms' spin on five Ba and one Y, its nearest Y (at first 2.58 Å away) moves by under 0.05 Å on average, its nearest Ba (at first 2.82 Å away) moves by under 0.05 Å on average, and its 4 nearest O (at first 3.13 Å away) move by under 0.05 Å on average. At a charge of −1, its nearest Y (at first 2.58 Å away) moves about 0.05 Å inwards, its nearest Ba (at first 2.82 Å away) moves by under 0.05 Å on average, and its 4 nearest O (at first 3.13 Å away) move about 0.05 Å outwards."]}, "run_times": {"this_property": ["Our DFT code, r²SCAN DFPT permittivity and Born charges with their ground state (14 atoms, 32 k-points, further k-points of its own for the field's response): 11 s on 16 vCPUs (Intel Xeon).", "Our DFT code, RPA@r²SCAN dielectric matrix at one q-point with its ground state (14 atoms, 4 k-points, 1,106 empty bands, 150 eV screening cutoff): 16 s on 16 vCPUs (AMD EPYC).", "Our DFT code, DD-RSH-CAM single point (14 atoms, 18 k-points): 36 s on 16 vCPUs (Intel Xeon).", "Our DFT code, DD-RSH-CAM's screened stand-in single point with band energies (14 atoms, 18 k-points, bands at 3 k-points): 52 s on 16 vCPUs (Intel Xeon).", "Our DFT code, r²SCAN single point (14 atoms, 32 k-points): 7 s on 4 vCPUs (AMD EPYC).", "Our DFT code, HSE06 single point with band energies (14 atoms, 18 k-points, bands at 3 k-points): 34 s on 16 vCPUs (AMD EPYC).", "Our DFT code, r²SCAN single point with band energies (14 atoms, 147 k-points, bands at 4 k-points): 7 s on 4 vCPUs (AMD EPYC).", "Our DFT code, r²SCAN DFPT Γ-point phonons, permittivity and Born charges with their ground state (14 atoms, 32 k-points, further k-points of its own for the field's response): 20 s on 16 vCPUs (AMD EPYC).", "pydefect, finite-size charge corrections, 7 runs: 3 to 4 s each on 4 vCPUs (AMD EPYC), summing to 22 s.", "Its runs, timed or not, include those on the perfect crystal, and the semilocal search for the defect's structures."]}}